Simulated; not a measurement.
{"formula": "KNa2CrF6", "space_group": "P2_1/c", "property": "Bader charges", "method": {"name": "r²SCAN+U (U = 1 eV on Cr), with Bader's analysis of the density", "program": "our DFT code", "known_error": "In our tests on over 100 crystals, our DFT code's and VASP's mean charges of an element differed by 0.01 e in the median, and by about 0.3 e at most, in perchlorates, where our DFT code's match a calculation with all the electrons."}, "notes": ["A Bader charge is not an oxidation state: in a salt it's usually smaller, and in an alloy it also counts how the atoms share the space.", "Our own script averages the atoms' charges, and gives any maximum of the density on a bond between two like atoms of a non-metal or metalloid to those atoms.", "The remaining notes are on the crystal's structure and ground state.", "In our tests on five chlorides and bromides, the gap in r²SCAN with a U was up to 1.5 eV too narrow. We have tested no fluoride, whose gap may be several eV too narrow.", "r²SCAN+U can choose the wrong magnetic order, or give one to a crystal that really has none."], "caution": "The crystal's structure or ground state is in some doubt; see the notes after the results.", "values": {"mean_charges_e": {"K": 0.9, "Na": 0.91, "Cr": 2.05, "F": -0.79}, "mean_basin_volumes_Å3": {"K": 19.5, "Na": 8.7, "Cr": 7.5, "F": 15.7}}, "structure": {"cell": {"a": 5.618, "b": 6.071, "c": 9.848, "beta": 123.82}, "sites": [["K", "2a", 0, 0, 0], ["Na", "4e", 0.2148, 0.0282, 0.7166], ["Cr", "2d", 0.5, 0, 0.5], ["F", "4e", 0.1835, 0.1463, 0.4796], ["F", "4e", 0.2382, 0.7369, 0.8735], ["F", "4e", 0.4313, 0.1376, 0.3049]], "relaxed_in": "r²SCAN+U (U = 1 eV on Cr)", "starting_structure": "a calculated one from the Alexandria database"}, "ground_state": {"method": "r²SCAN+U", "program": "our DFT code", "energy_above_hull_meV_per_atom": 46, "magnetic_order": "ferromagnetic", "kind_of_order_is_decided_in_this_method": false}, "notes_on_the_results": {"notes": ["The remaining notes are on the crystal's structure and ground state.", "The magnetic order is undecided, since the lowest states are too close to rank with confidence."]}, "run_times": {"this_property": ["Our DFT code, r²SCAN+U single point with Bader charges (20 atoms, 144 k-points, spin-polarised): 39 s on 16 vCPUs (Intel Xeon)."]}}